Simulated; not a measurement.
{"formula": "Ca3Pd2Sn3", "space_group": "C2/m", "property": "electric field gradients and quadrupole couplings", "method": {"name": "r²SCAN", "program": "our DFT code", "known_error": "In our tests on 74 crystals, 83 quadrupole couplings of various elements lay typically 10% from the measured ones, and within 25% four times in five, though small ones can be far off."}, "notes": ["The gradients are for atoms at rest. Vzz is the tensor's principal value of largest size. A coupling is the size of eQVzz/h, for the isotope's tabulated quadrupole moment Q (Stone, IAEA, INDC(NDS)-0833, 2021). A site's number counts its element's sites in the structure's order.", "Spin–orbit coupling is left out, which can move the gradients at and beside Sn. In our tests it moved some heavy elements' by next to nothing, and Bi's in Bi₂Se₃ by over half.", "The gradient at Pd is what is left of large parts that cancel. In our repeats of gradients over 0.3 × 10²¹ V/m² that passed our other checks, our DFT code's and VASP's sizes differed by over a quarter at 3 of 36 sites of Pd and 12 of 55 of Pt."], "caution": "Some of these results are doubtful; see the notes after them.", "structure": {"cell": {"a": 16.61, "b": 4.65, "c": 5.276, "beta": 101.28}, "sites": [["Ca", "2a", 0, 0, 0], ["Ca", "4i", 0.1553, 0, 0.5821], ["Pd", "4i", 0.2175, 0, 0.1085], ["Sn", "2d", 0, 0.5, 0.5], ["Sn", "4i", 0.3612, 0, 0.9169]], "relaxed_in": "r²SCAN", "starting_structure": "a calculated one from the Alexandria database"}, "values": {"sites": {"Ca1": {"Vzz_1e21_V_per_m2": 2.03, "asymmetry": 0.13, "Vzz_axis": "at 87° to its shortest bond (to Sn)", "isotope": "43Ca", "quadrupole_coupling_size_MHz": 2.0, "highest_NQR_line_MHz": 0.428}, "Ca2": {"Vzz_1e21_V_per_m2": -2.19, "asymmetry": 0.03, "Vzz_axis": "towards a neighbouring Pd", "isotope": "43Ca", "quadrupole_coupling_size_MHz": 2.16, "highest_NQR_line_MHz": 0.463}, "Pd": {"Vzz_1e21_V_per_m2": 14.5, "asymmetry": 0.49, "isotope": "105Pd", "quadrupole_coupling_size_MHz": 232, "highest_NQR_line_MHz": 66.7}, "Sn1": {"Vzz_1e21_V_per_m2": -28.7, "asymmetry": 0.25}, "Sn2": {"Vzz_1e21_V_per_m2": 16.4, "asymmetry": 0.85}}}, "ground_state": {"method": "r²SCAN", "program": "our DFT code", "energy_above_hull_meV_per_atom": 78, "magnetic_order": "none"}, "notes_on_the_results": {"notes": ["At Pd, Sn1 and Sn2, a coarser mesh of k-points may change the gradient by up to a quarter, or by 0.04 × 10²¹ V/m² where it is small.", "Where the asymmetry is near 1, Vzz's sign and axis say little."]}, "run_times": {"this_property": ["Our DFT code, r²SCAN single point with electric field gradients, 2 runs (8 atoms): 15 s (960 k-points) and 19 s (2,080 k-points) on 16 vCPUs (AMD EPYC)."]}}